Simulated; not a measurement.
{"formula": "CaCrSi2O6", "space_group": "C2/c", "property": "electric field gradients and quadrupole couplings", "method": {"name": "r²SCAN+U (U = 1 eV on Cr)", "program": "dft", "known_error": "In our tests on 74 crystals, none a known magnet or with a U, 83 quadrupole couplings lay typically 10% from the measured ones, but small ones can be far off, and in four salts with nearly degenerate d orbitals Fe's Mössbauer splittings were mostly 1.6 to 3 times too large."}, "notes": ["The gradients are for atoms at rest. Vzz is the tensor's principal value of largest size. A coupling is the size of eQVzz/h, for the isotope's tabulated quadrupole moment Q (Stone, IAEA, INDC(NDS)-0833, 2021). A site's number counts its element's sites in the structure's order.", "The gradients are those of the magnetic state, whose order, uneven filling of the orbitals or slight distortion can give a site a gradient or an asymmetry that the structure's symmetry forbids. Where it makes a site's atoms differ, the largest is given. An NQR line leaves out the hyperfine field of that order, which would split it.", "The remaining notes are on the crystal's structure and ground state.", "In our tests on oxides, the gap in r²SCAN with a U missed measured ones by 0.5 eV on average, and was about as often too wide as too narrow.", "r²SCAN+U can choose the wrong magnetic order, or give one to a crystal that really has none."], "caution": "The crystal's structure or ground state is in some doubt; see the notes after the results.", "structure": {"cell": {"a": 9.955, "b": 9.253, "c": 5.216, "beta": 106.08}, "sites": [["Ca", "4e", 0, 0.1978, 0.25], ["Cr", "4e", 0, 0.5946, 0.25], ["Si", "8f", 0.2145, 0.0925, 0.7749], ["O", "8f", 0.1171, 0.4044, 0.137], ["O", "8f", 0.1386, 0.2408, 0.6736], ["O", "8f", 0.1548, 0.0217, 0.0164]], "relaxed_in": "r²SCAN+U (U = 1 eV on Cr)", "starting_structure": "a calculated one from the Materials Project"}, "values": {"sites": {"Ca": {"Vzz_1e21_V_per_m2": -5.2, "asymmetry": 0.58, "isotope": "43Ca", "quadrupole_coupling_size_MHz": 5.13, "highest_NQR_line_MHz": 1.06}, "Cr": {"Vzz_1e21_V_per_m2": 9.73, "asymmetry": 0.06, "isotope": "53Cr", "quadrupole_coupling_size_MHz": 35.3, "highest_NQR_line_MHz": 17.7}, "Si": {"Vzz_1e21_V_per_m2": -4.37, "asymmetry": 0.59}, "O1": {"Vzz_1e21_V_per_m2": 4.94, "asymmetry": 0.21, "Vzz_axis": "towards a neighbouring Si", "isotope": "17O", "quadrupole_coupling_size_MHz": 3.06, "highest_NQR_line_MHz": 0.909}, "O2": {"Vzz_1e21_V_per_m2": 5.25, "asymmetry": 0.08, "Vzz_axis": "towards a neighbouring Si", "isotope": "17O", "quadrupole_coupling_size_MHz": 3.25, "highest_NQR_line_MHz": 0.974}, "O3": {"Vzz_1e21_V_per_m2": 7.8, "asymmetry": 0.3, "Vzz_axis": "at 21° to its shortest bond (to Si)", "isotope": "17O", "quadrupole_coupling_size_MHz": 4.83, "highest_NQR_line_MHz": 1.42}}}, "ground_state": {"method": "r²SCAN+U", "program": "dft", "energy_above_hull_meV_per_atom": 77, "magnetic_order": "antiferromagnetic"}, "notes_on_the_results": {"notes": ["By Löwdin's projections, O1's p orbital along the axis of Vzz holds 1.64 electrons, and the two across it 1.77 each on average; O2's p orbital along the axis of Vzz holds 1.65 electrons, and the two across it 1.77 each on average; O3's p orbital along the axis of Vzz holds 1.59 electrons, and the two across it 1.79 each on average. These counts move charge from anions to cations, so they compare only between sites with like neighbours, and to about 0.03 electron. In our tests such counts followed large changes of a gradient, but not always those of about 10%.", "The remaining notes are on the crystal's structure and ground state.", "The lowest calculated mixture of competing phases rests on the fitted energy of Cr, with which that metal's compounds are usually off by 0.1 eV for each of its atoms, and seldom by over 0.3. Alloys and other metal-rich compounds of Cr are left out in r²SCAN+U, and one of them might lower the mixture.", "The electrons with a U may settle in several states, and this is the lowest that a search found in this cell."]}, "run_times": {"this_property": ["r²SCAN+U single point with electric field gradients (40 atoms, 84 k-points, spin-polarised): 63 s on 16 vCPUs (AMD EPYC).", "r²SCAN+U single point (40 atoms, 84 k-points, spin-polarised): 78 s on 16 vCPUs (AMD EPYC).", "Together these used 38 vCPU-minutes."]}}